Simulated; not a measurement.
{"formula": "CaAgRuF6", "space_group": "P4_2nm", "property": "magnetic ground state among collinear orders", "method": {"name": "r²SCAN", "program": "dft", "known_error": "On insulators without a U in our tests, it told rightly whether a magnet has a net moment or is an antiferromagnet in 124 of 135, missed measured ordered moments by 0.4 μB on average, and gave an order to 9 of 22 that really have none. Its competing phases and elements may have used any of our builds. Put on one zero, their energies agreed within 0.13 meV per atom in nine of ten, but about one magnetic run in fifty ended in another state."}, "notes": ["The moments are spins alone, and a site's is that within a sphere whose radius is about 0.4 of its atom's shortest bond. That holds only a third to three quarters of a 4d or 5d ion's spin.", "A label such as F3 counts that element's sites, in the structure's order."], "caution": "Some of these results are doubtful; see the notes after them.", "values": {"magnetic_order": "ferromagnetic", "kind_of_order_is_decided_in_this_method": false, "net_moment_μB_per_formula_unit": 1.0, "magnetisation_T": 0.086, "site_moments_μB": {"Ru": 0.65, "F3": 0.03}, "list_of_orders": [{"order": "spins opposed in none of the Ru–Ru pairs at 5.11 Å and all at 6.33 Å", "energy_meV_per_magnetic_atom": -0.1}, {"order": "spins opposed in none of the Ru–Ru pairs at 5.11 Å and half at 6.33 Å", "energy_meV_per_magnetic_atom": 0.0}, {"order": "spins opposed in half of the Ru–Ru pairs at 5.11 Å and half at 6.33 Å", "energy_meV_per_magnetic_atom": 0.0}, {"order": "spins opposed in all of the Ru–Ru pairs at 5.11 Å and half at 6.33 Å", "energy_meV_per_magnetic_atom": 0.0}, {"order": "parallel spins", "energy_meV_per_magnetic_atom": 0}]}, "structure": {"cell": {"a": 5.111, "c": 10.389}, "sites": [["Ag", "2a", 0, 0, 0], ["Ca", "2a", 0, 0, 0.3299], ["Ru", "2a", 0, 0, 0.6651], ["F", "4c", 0.1764, 0.1764, 0.5142], ["F", "4c", 0.1905, 0.1905, 0.8071], ["F", "4c", 0.2252, 0.2252, 0.1734]], "relaxed_in": "r²SCAN", "starting_structure": "a calculated one from the Alexandria database"}, "ground_state": {"method": "r²SCAN", "program": "dft", "energy_above_hull_meV_per_atom": 70}, "notes_on_the_results": {"notes": ["By their coarse meshes of k-points, the list's energies can be several meV off.", "The lowest orders that were compared lie within 1 meV per magnetic atom of each other, so in this method the crystal would order only below about 10 K, if at all, unless other pairs of spins couple more strongly.", "The magnetic order is undecided, since the lowest states are too close to rank with confidence. One of them has opposed spins and no net moment, and the values are for another.", "No state is clearly lower than this one, of those found from eight collinear starts. The list's distances and energies, per Ru, are from rougher runs with fewer k-points, on the structure relaxed from parallel spins. With the full k-points, and relaxed only where that promised a gain, the best other state lies 0.1 meV per Ru lower. That is so slight that parallel spins are shown by convention. The list leaves out the state without moments, which lies at +487.", "Without a U, the gap in r²SCAN of a compound with moments on an open d shell can be several times too narrow.", "The ground state leaves out spin–orbit coupling, which is strong on Ru, and can change or remove the moments, and with them the order and any gap."]}}